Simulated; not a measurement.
{"formula": "NaCoNbS3", "space_group": "P2_1/m", "property": "orbital make-up of the electronic states", "method": {"name": "r²SCAN, with Löwdin's projections of the states", "program": "our DFT code", "known_error": "In our tests on 61 crystals, our DFT code and VASP agreed within 0.05 eV on a centre and 1 point on a share nine times in ten, but another choice of orbitals often changes a share by 10 to 60% of itself, and typically moves a centre by 0.1 eV, or by 0.3 for an early metal's d and 0.7 for a metal's p."}, "notes": ["Our DFT code projects the states on free atoms' orbitals, made orthogonal by Löwdin's method, and our own script averages over energy, so counts and shares are approximate.", "A shell's centre is the mean energy of the middle 80% of its filled states, over all its element's atoms, and its marks are the means around their 10% and 90% points. Its count includes its share of the bonds, so a formally empty shell has one too.", "Energies are from the Fermi level, and states are counted down to −12 eV, or −17 for Nb 4d and S 3p. A shell may have gaps between its marks, so its centre is a mean and needn't be a level. Weight in a distant band can pull a mark far out, and the centre too.", "Densities of states are of both spins, and are converged to about 5%, except beside narrow peaks and in dips. Those at the Fermi level are averaged over about 0.1 eV, so beside a steep edge they take in its tail.", "The rest of the states lies in shells that aren't named, such as most elements' outer s, or in no orbital, as between the atoms. Most metals' empty p shells aren't projected on, so their neighbours' counts and shares take in part of that weight.", "The remaining notes are on the crystal's structure and ground state.", "r²SCAN can give a metal moments that are too large, or that the real one lacks, and can choose the wrong order.", "r²SCAN puts the magnetic metals Cr, Fe and Co too low in energy beside many of their compounds, so this crystal's energy above the hull may be too high."], "caution": "The crystal's structure or ground state is in some doubt; see the notes after the results.", "structure": {"cell": {"a": 7.528, "b": 3.493, "c": 8.966, "beta": 110.05}, "sites": [["Na", "2e", 0.2504, 0.25, 0.2753], ["Co", "2e", 0.0847, 0.25, 0.6042], ["Nb", "2e", 0.7007, 0.25, 0.1761], ["S", "2e", 0.0823, 0.25, 0.8517], ["S", "2e", 0.5597, 0.25, 0.8658], ["S", "2e", 0.7603, 0.25, 0.4595]], "relaxed_in": "r²SCAN", "starting_structure": "a calculated one from the Alexandria database"}, "values": {"filled_shells": {"Co 3d": {"electrons_per_atom": 7.7, "centre_eV": -2.46, "lower_mark_eV": -5.0, "upper_mark_eV": -0.8}, "Nb 4d": {"electrons_per_atom": 4.0, "centre_eV": null, "lower_mark_eV": null, "upper_mark_eV": -0.9}, "S 3p": {"electrons_per_atom": 4.7, "centre_eV": -4.14, "lower_mark_eV": -6.0, "upper_mark_eV": -1.8}}, "states_at_the_fermi_level_per_eV_per_atom": 0.14, "mean_states_per_eV_per_atom_in_ranges_from_the_fermi_level": {"−1.5 to 0 eV": 0.47, "−0.3 to 0 eV": 0.23, "0 to 0.3 eV": 0.1, "0 to 1.5 eV": 0.49}, "shares_at_the_fermi_level_percent": {"Nb 4d": 43, "Co 3d": 41, "S 3p": 11, "the rest": 5}, "states_at_the_fermi_level_per_eV_per_atom_of_its_element": {"Co 3d": 0.34, "Nb 4d": 0.35, "S 3p": 0.031}}, "ground_state": {"method": "r²SCAN", "program": "our DFT code", "energy_above_hull_meV_per_atom": 31, "magnetic_order": "antiferromagnetic", "kind_of_order_is_decided_in_this_method": false}, "notes_on_the_results": {"notes": ["Part of Nb 4d lies far down, among the s bands, which pull its lower mark down to −9.5 eV, and can pull its centre too, which comes out at −3.83 eV, so neither is given as a value.", "Within 1.5 eV of the Fermi level the density of states, per eV and atom and averaged over about 0.1 eV, is highest (0.95) at the upper end of that range. Within 1.5 eV of the Fermi level it is lowest (0.094) at +0.15 eV.", "The remaining notes are on the crystal's structure and ground state.", "The magnetic order is undecided, since the lowest states are too close to rank with confidence.", "The ground state's bands, in r²SCAN, touch or overlap only slightly, and that functional can close a real gap."]}, "run_times": {"this_property": ["Our DFT code, r²SCAN single point with density of states (24 atoms, 120 k-points, 760-point k-mesh for the density of states, spin-polarised): 3.0 min on 16 vCPUs (Intel Xeon)."]}}